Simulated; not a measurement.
{"formula": "In6IrO12", "space_group": "R-3", "property": "magnetic ordering temperature, exchange couplings and magnons", "method": {"name": "r²SCAN fit to collinear orders' energies, with a classical Monte Carlo", "program": "The DFT code and UppASD 6.0.2", "known_error": "On insulators in our tests, it came within a quarter of the measured ordering temperature for 8 of 17, and was mostly too high."}, "notes": ["These values belong to the calculated collinear order, which may well not be the real one, and another order would have others.", "The couplings are from the energies of collinear orders, with the relaxed crystal held. 6 runs were made, in cells of up to 38 atoms. The k-meshes have 40 to 50 points.", "They are fitted to E = −Σ J e·e over pairs of unit vectors, so a positive J favours parallel spins. There are 3 couplings, out to 9.0 Å, which take in those of longer bonds. They have as many terms as there are energies, so nothing tests the fit.", "The model leaves out anisotropy, which can hold a collinear order against a small gain.", "The Curie–Weiss temperature is much rougher than an ordering temperature, and can have the wrong sign where couplings compete.", "A coupling's neighbours are the number of such pairs that an atom of its first site has, on average.", "With the same couplings, quantum spins S would have mean-field and Curie–Weiss temperatures (S + 1)/S times as large as these classical ones.", "The values leave out spin–orbit coupling.", "The remaining notes are on the crystal's structure and ground state.", "With spin–orbit coupling a gap in r²SCAN is usually too narrow, so it needn't be nearer the real one than the gap without.", "The magnetic orders were compared without spin–orbit coupling, which is strong on Ir, and can change which is lowest.", "r²SCAN can choose the wrong magnetic order, or give one to a crystal that really has none."], "caution": "Some of these results are doubtful; see the notes after them.", "structure": {"cell": {"a": 9.477, "c": 8.977}, "sites": [["In", "18f", 0.0367, 0.2514, 0.6459], ["Ir", "3a", 0, 0, 0], ["O", "18f", 0.0224, 0.22, 0.3956], ["O", "18f", 0.0252, 0.1834, 0.8849]], "relaxed_in": "r²SCAN", "starting_structure": "a calculated one from the Alexandria database"}, "values": {"neel_temperature_K": null, "mean_field_temperature_K": null, "curie_weiss_temperature_K": -30, "model_keeps_the_order": false, "magnon_bandwidth_meV": null, "mean_spins_with_what_they_induce_μB": {"Ir": 3.0}, "chief_couplings": [{"pair": "Ir–Ir", "distance_Å": 6.24, "neighbours": 6, "spins": "67% opposed", "J_meV": -0.56}, {"pair": "Ir–Ir", "distance_Å": 8.11, "neighbours": 6, "spins": "67% opposed", "J_meV": -0.76}, {"pair": "Ir–Ir", "distance_Å": 8.98, "neighbours": 2, "spins": "parallel", "J_meV": 0.03}]}, "ground_state": {"method": "r²SCAN", "program": "dft", "energy_above_hull_meV_per_atom": 22, "magnetic_order": "antiferromagnetic"}, "notes_on_the_results": {"notes": ["All of one atom's couplings add up to: Ir +2.70 meV. In such a sum each counts as positive where it favours this order. In the model, parallel spins lie 5.3 meV per spin above this order, with the structure held.", "Cooled in UppASD, the model ends in a spiral or canted state, 1.1 meV per spin below this order. That gain is 44.7% of the cooled state's energy. In that state the Ir–Ir pairs at 6.24 Å that are opposed in this order have a mean cosine of −0.22, and the Ir–Ir pairs at 8.11 Å that are parallel in this order have a mean cosine of −0.90.", "In a classical Monte Carlo (UppASD) the cooled state orders at 13 K, against 19 K in mean field. Since that state isn't the collinear order that was calculated, neither of its temperatures is given as a value.", "The remaining notes are on the crystal's structure and ground state.", "The ground state's band edges weren't searched for again with spin–orbit coupling, so its gap with that may be too wide.", "Without a U, the gap in r²SCAN of a compound with moments on an open d shell can be several times too narrow."]}, "run_times": {"this_property": ["r²SCAN single point, 6 runs (38 atoms, spin-polarised): from 13 s (50 k-points) to 51 s (48 k-points) on 16 vCPUs (AMD EPYC), summing to 3.1 min.", "UppASD, classical Heisenberg Monte Carlo temperature scan with the model's ground state (2 spins and 14 couplings per cell, supercells of some thousands of spins): 31 s on 16 vCPUs (AMD EPYC).", "Together these used 58 vCPU-minutes."]}}